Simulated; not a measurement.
{"formula": "BaAg2ZrS4", "space_group": "I222", "property": "infrared spectrum", "method": {"name": "r²SCAN+rVV10, from the harmonic vibrations at Γ and the Born charges, with the response to a field in r²SCAN", "program": "dft", "known_error": "In our tests of r²SCAN on 200 measured infrared and Raman lines of 41 crystals, half of the frequencies were within 1.6% and nine in ten within 7%, soft ones worst, but no intensity was compared with a measurement."}, "notes": ["By symmetry, the optical modes are 4A, seen in Raman spectra alone; and 5B1 + 6B2 + 6B3, seen in both Raman and infrared spectra.", "Only a few kinds of bond are examined in naming a mode's motion, so it may also stretch others.", "The lines are at their harmonic, transverse frequencies. Stability away from Γ wasn't calculated. Intensities are areas, averaged over directions and for a mole of the formula as it's written. A relative one has the largest as 100, and is null where symmetry forbids the line. Brackets give the direction of the field that is absorbed. Only the main shares of the kinetic energy are given.", "The remaining notes are on the crystal's structure and ground state.", "r²SCAN+rVV10 puts Cu's and Ag's filled d levels too high, so such a compound's gap is typically 0.6 to 1.1 eV too narrow, and can close."], "caution": "Some of these results are doubtful; see the notes after them.", "structure": {"cell": {"a": 6.613, "b": 7.245, "c": 8.259}, "sites": [["Ag", "4i", 0, 0, 0.3257], ["Ba", "2b", 0.5, 0, 0], ["Zr", "2d", 0, 0.5, 0], ["S", "8k", 0.1997, 0.3009, 0.1729]], "relaxed_in": "r²SCAN+rVV10", "starting_structure": "a calculated one from the Alexandria database"}, "values": {"infrared_active_lines": 17, "strongest_line_cm-1": 350, "its_intensity_km_per_mol": 606, "total_intensity_km_per_mol": 2643, "highest_polar_longitudinal_frequency_cm-1": 389, "lines": [{"frequency_cm-1": 46, "symmetry": "B3 (∥ a)", "relative_intensity": 0, "raman_active": true, "kinetic_energy": "Ag 55%, Ba 37%"}, {"frequency_cm-1": 48, "symmetry": "B1 (∥ c)", "relative_intensity": 1, "raman_active": true, "kinetic_energy": "Ag 62%, Ba 20%"}, {"frequency_cm-1": 58, "symmetry": "B2 (∥ b)", "relative_intensity": 5, "raman_active": true, "kinetic_energy": "Ag 78%"}, {"frequency_cm-1": 60, "symmetry": "B3 (∥ a)", "relative_intensity": 4, "raman_active": true, "kinetic_energy": "Ag 53%, Ba 24%"}, {"frequency_cm-1": 72, "symmetry": "B2 (∥ b)", "relative_intensity": 10, "raman_active": true, "kinetic_energy": "Ba 53%, Ag 24%, S 18%"}, {"frequency_cm-1": 89, "symmetry": "A", "relative_intensity": null, "raman_active": true, "kinetic_energy": "Ag 100%"}, {"frequency_cm-1": 95, "symmetry": "B2 (∥ b)", "relative_intensity": 2, "raman_active": true, "kinetic_energy": "Ag 37%, Zr 37%, S 22%"}, {"frequency_cm-1": 114, "symmetry": "B1 (∥ c)", "relative_intensity": 21, "raman_active": true, "kinetic_energy": "Ba 55%, Zr 24%, S 21%"}, {"frequency_cm-1": 114, "symmetry": "B3 (∥ a)", "relative_intensity": 0, "raman_active": true, "kinetic_energy": "Zr 47%, Ag 29%, S 20%"}, {"frequency_cm-1": 140, "symmetry": "B3 (∥ a)", "relative_intensity": 12, "raman_active": true, "kinetic_energy": "S 87%"}, {"frequency_cm-1": 148, "symmetry": "B2 (∥ b)", "relative_intensity": 12, "raman_active": true, "kinetic_energy": "S 88%"}, {"frequency_cm-1": 150, "symmetry": "A", "relative_intensity": null, "raman_active": true, "kinetic_energy": "S 100%"}, {"frequency_cm-1": 177, "symmetry": "B1 (∥ c)", "relative_intensity": 26, "raman_active": true, "kinetic_energy": "S 77%, Zr 21%"}, {"frequency_cm-1": 218, "symmetry": "A", "relative_intensity": null, "raman_active": true, "kinetic_energy": "S 100%", "motion": "stretches Ag–S"}, {"frequency_cm-1": 256, "symmetry": "B1 (∥ c)", "relative_intensity": 3, "raman_active": true, "kinetic_energy": "S 100%", "motion": "stretches Ag–S"}, {"frequency_cm-1": 273, "symmetry": "B3 (∥ a)", "relative_intensity": 35, "raman_active": true, "kinetic_energy": "S 73%, Ag 24%", "motion": "stretches Ag–S"}, {"frequency_cm-1": 277, "symmetry": "B2 (∥ b)", "relative_intensity": 25, "raman_active": true, "kinetic_energy": "S 73%, Ag 22%", "motion": "stretches Ag–S"}, {"frequency_cm-1": 350, "symmetry": "B1 (∥ c)", "relative_intensity": 100, "raman_active": true, "kinetic_energy": "S 68%, Zr 32%", "motion": "stretches Zr–S"}, {"frequency_cm-1": 354, "symmetry": "A", "relative_intensity": null, "raman_active": true, "kinetic_energy": "S 100%", "motion": "stretches Zr–S"}, {"frequency_cm-1": 356, "symmetry": "B3 (∥ a)", "relative_intensity": 91, "raman_active": true, "kinetic_energy": "S 75%, Zr 25%", "motion": "stretches Zr–S"}, {"frequency_cm-1": 357, "symmetry": "B2 (∥ b)", "relative_intensity": 88, "raman_active": true, "kinetic_energy": "S 69%, Zr 31%", "motion": "stretches Zr–S"}]}, "ground_state": {"method": "r²SCAN+rVV10", "program": "dft", "energy_above_hull_meV_per_atom": 71, "magnetic_order": "none"}, "notes_on_the_results": {"notes": ["The second strongest line, at 356 cm⁻¹, is 91% as strong as the strongest, so a small error could make them change places.", "The Born charges, as means over directions and each element's atoms, are 0.96 for Ag, 2.81 for Ba, 3.78 for Zr and −2.13 for S. A line's dipole needn't follow from the mean Born charges, since their principal values run from 0.64 to 1.26 for Ag and from −3.39 to −1.30 for S."]}, "run_times": {"this_property": ["r²SCAN+rVV10 finite-difference Γ-point phonons with their ground state (8 atoms, 5×5×5 k-mesh): 35 s on 16 vCPUs (AMD EPYC).", "r²SCAN DFPT permittivity and Born charges with their ground state (8 atoms, 5×5×5 k-mesh, further k-points of its own for the field's response): 27 s on 16 vCPUs (AMD EPYC).", "Together these used 17 vCPU-minutes."]}}